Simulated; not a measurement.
{"formula": "GdHBrCl", "space_group": "P-3m1", "property": "Bader charges", "method": {"name": "r²SCAN+rVV10, with Bader's analysis of the density", "program": "our DFT code", "known_error": "In our tests on over 100 crystals, our DFT code's and VASP's mean charges of an element differed by 0.01 e in the median, and by about 0.3 e at most, in perchlorates, where our DFT code's match a calculation with all the electrons."}, "notes": ["A Bader charge is not an oxidation state: in a salt it's usually smaller, and in an alloy it also counts how the atoms share the space.", "Our own script averages the atoms' charges, and gives any maximum of the density on a bond between two like atoms of a non-metal or metalloid to those atoms.", "The remaining notes are on the crystal's structure and ground state.", "The gap of a halide in r²SCAN+rVV10 is typically 25 to 35% too narrow, by our tests.", "r²SCAN+rVV10 can choose the wrong magnetic order, or give one to a crystal that really has none."], "structure": {"cell": {"a": 3.824, "c": 13.444}, "sites": [["Gd", "2c", 0, 0, 0.2379], ["H", "2d", "1/3", "2/3", 0.2394], ["Br", "2d", "1/3", "2/3", 0.6178], ["Cl", "2d", "1/3", "2/3", 0.8911]], "relaxed_in": "r²SCAN+rVV10", "starting_structure": "a calculated one from the Open Quantum Materials Database"}, "values": {"mean_charges_e": {"Gd": 1.95, "H": -0.6, "Br": -0.64, "Cl": -0.7}, "mean_basin_volumes_Å3": {"Gd": 15.5, "H": 7.3, "Br": 33.0, "Cl": 29.2}}, "ground_state": {"method": "r²SCAN+rVV10", "program": "our DFT code", "energy_above_hull_meV_per_atom": 0, "magnetic_order": "antiferromagnetic"}, "run_times": {"this_property": ["Our DFT code, r²SCAN+rVV10 single point with Bader charges (32 atoms, 72 k-points, spin-polarised): 1.8 min on 16 vCPUs (Intel Xeon)."]}}